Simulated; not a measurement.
{"formula": "MgGa2F6", "space_group": "C2/c", "property": "Bader charges", "method": {"name": "r²SCAN, with Bader's analysis of the density", "program": "our DFT code", "known_error": "In our tests on over 100 crystals, our DFT code's and VASP's mean charges of an element differed by 0.01 e in the median, and by about 0.3 e at most, in perchlorates, where our DFT code's match a calculation with all the electrons."}, "notes": ["Sites are numbered by element in the order of the structure's list, and are given only where an element's atoms differ by 0.05 e or more.", "A Bader charge is not an oxidation state: in a salt it's usually smaller, and in an alloy it also counts how the atoms share the space.", "Our own script averages the atoms' charges, and gives any maximum of the density on a bond between two like atoms of a non-metal or metalloid to those atoms.", "The remaining notes are on the crystal's structure and ground state.", "The gap of a halide in r²SCAN is typically 25 to 35% too narrow, by our tests."], "structure": {"cell": {"a": 14.143, "b": 8.309, "c": 4.735, "beta": 107.28}, "sites": [["Mg", "4e", 0, 0.121, 0.25], ["Ga", "8f", 0.1977, 0.151, 0.8464], ["F", "8f", 0.0816, 0.0764, 0.9839], ["F", "8f", 0.095, 0.2447, 0.5397], ["F", "8f", 0.2571, 0.4413, 0.4581]], "relaxed_in": "r²SCAN", "starting_structure": "a calculated one from the Alexandria database"}, "values": {"mean_charges_e": {"Mg": 1.8, "Ga": 1.52, "F": -0.81}, "charges_of_unlike_sites_e": {"F1": -0.85, "F2": -0.81, "F3": -0.76}, "mean_basin_volumes_Å3": {"Mg": 4.6, "Ga": 12.5, "F": 14.2}}, "ground_state": {"method": "r²SCAN", "program": "our DFT code", "energy_above_hull_meV_per_atom": 94, "magnetic_order": "none"}, "notes_on_the_results": {"notes": ["The basins leave out 14% of the cell, where the density is under 0.001 electrons per bohr³."]}, "run_times": {"this_property": ["Our DFT code, r²SCAN single point with Bader charges (18 atoms, 144 k-points): 10 s on 16 vCPUs (AMD EPYC)."]}}